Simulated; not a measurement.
{"material": "amorphous HfO₂", "defect": "Eu in place of Hf", "method": "These results are calculated by density functional theory, in the hybrid HSE06 unless a key names another functional. The film is modelled by 6 periodic cells, with no surface, which were chosen from 12 for a low energy and a wide gap. First the learned potential PET-MAD-S 1.6 quenched them from the melt at about 70 K/ps, with springs to keep hot anions from pairing. r²SCAN then aged each by keeping whichever of over 100 local disturbances lowered it, and r²SCAN+rVV10 relaxed it to zero stress. Plain r²SCAN then relaxed its atoms once more. Each site is a random Hf atom of a cell. The film only relaxes about the defect, and isn't melted or annealed with it, so an impurity that was there during growth may be bonded otherwise. Our plane-wave PAW DFT code relaxed each charge at fixed volume and spin, first in r²SCAN (500 eV) from distorted starts and from the neighbouring charges' structures, and then in HSE06 (450 eV) from the best of those, at Γ. Spin–orbit coupling and zero-point motion are left out. Charged cells have Kumagai and Oba's correction, and vertical levels that of Gake et al., both in our own code, with the film's dielectric constants from perturbation theory in r²SCAN, at Γ in one to three of its cells.", "known_error": "In our tests, mostly on vacancies, H and main-group guests in oxides and nitrides, a site's thermodynamic level in HSE06 moved by 0.05 eV in VASP at the same structures (root mean square), by 0.2 in a cell four times as large, and by 0.2 with 60% more starts, which moved a mean of six sites by 0.1. Most hardly moved, and a few by 1 eV or more. Those starts moved HSE06's vertical levels by 0.4 eV, and formation energies in both HSE06 and r²SCAN by 0.2, apart from two sites in Si₃N₄. Where we compared them, HSE06's gaps of such cells lay from about 1.5 eV under measured ones (SiO₂ and AlN) to about 1 over (Nb₂O₅), so whether a level near an edge is in a real film's gap isn't settled.", "check_against_measurements": "In HSE06, eleven vertical levels in amorphous oxides were 0.9 eV from measured absorption, photoemission and detrapping energies (root mean square), which misses our bar of 0.6, though an absorption also has the attraction that these leave out. The error in a change was 1.2 eV, against 2.1 for predicting none. HSE06's thermodynamic levels in two silicate glasses failed against redox potentials in melts: under 80% of pairs were in order, and changes were worse than predicting none. A melt compensates each charge and these cells don't, and the errors follow the defect's charge, by about 1 eV for each unit.", "warnings": ["Where a relaxed state has an unpaired hole on the film's anions, its spin was only tried parallel to the 4f shell's."], "definitions": "A level is the Fermi level at which two relaxed charges are equal in energy, whatever barrier lies between them. A vertical level keeps the atoms of its first charge, and has no attraction between electron and hole. Each method's edges are its own highest filled and lowest empty levels of the same cell with nothing added. They can be tail states, and they and the film's own traps can lie on the miscoordinated atoms that a fast quench leaves. U is the level at which a charge gains an electron less that at which it loses one. It is given only at sites where every carrier is on or beside the defect, and the spin on the Eu changes in both steps with no bond between anions made or broken, so its mean needn't be the difference of the mean levels. A carrier counts as spread if under about half of it lies in a sphere of 15 atoms' volume. So small a cell can't hold a shallow, hydrogen-like state. A state with no unpaired electron is spin-restricted. Each method has its own state of each charge, which is the lowest that it found, except that one with a spread carrier has to be 0.7 eV lower to count, and one with a carrier trapped elsewhere 0.5 eV. Charges that weren't tried can be lower, as the film itself can trap further carriers. A bond is any contact within 0.45 Å of the covalent radii's sum that no third atom bridges at over 80°. Formation energies have the Fermi level at the method's own valence edge, and exchange atoms with distorted bcc Eu and hcp Hf. They leave out what the glass itself gained, where undoing the defect shows a gain. If the Eu held all the change, its formal valence would be the charge plus 4. An atom's spin or share is that in its Voronoi cell.", "charges_tried": ["0", "−1", "−2"], "site": "3 of 6", "place_angstrom": [9.12, 10.87, 1.59], "bonds_of_the_Hf_that_was_there_in_r2scan": "O at 2.06, O at 2.08, O at 2.10, O at 2.15, O at 2.18, O at 2.26, O at 2.27 Å", "the_host_cells_atoms_by_number_of_bonds_in_r2scan": {"Hf": {"5": 1, "6": 13, "7": 21, "8": 1}, "O": {"2": 1, "3": 49, "4": 21, "5": 1}}, "structure_before_relaxing_made_from_the_r2scan_host": {"lattice_angstrom": [[10.938, -0.028, -0.03], [-0.025, 11.198, -0.152], [-0.032, -0.155, 10.97]], "positions_angstrom": {"Hf1": [6.68, 6.66, 3.52], "Hf2": [5.98, 1.16, 1.39], "Hf3": [10.53, 9.28, 6.73], "Hf4": [8.79, 0.35, 9.76], "Hf5": [5.12, 8.15, 1.07], "Hf6": [5.06, 5.29, 9.14], "Hf7": [2.03, 9.23, 1.51], "Hf8": [10.78, 1.2, 7.3], "Hf9": [0.88, 11.02, 4.26], "Hf10": [2.1, 4.07, 8.31], "Hf11": [7.64, 8.37, 9.2], "Hf12": [6.44, 10.15, 6.79], "Hf13": [2.28, 2.23, 1.56], "Hf14": [10.41, 8.07, 0.11], "Hf15": [1.04, 5.84, 5.53], "Hf16": [5.57, 2.1, 8.78], "Hf17": [10.15, 6.3, 8.27], "Hf18": [4.31, 5.18, 5.21], "Hf19": [4.87, 4.41, 1.29], "Hf20": [6.79, 6.37, 6.71], "Hf21": [10.22, 4.42, 2.96], "Hf22": [9.7, 7.99, 3.35], "Hf23": [2.2, 5.89, 10.92], "Hf24": [1.15, -0.02, 10.28], "Hf25": [4.48, 10.11, 9.85], "Hf26": [7.17, 3.62, 3.73], "Hf27": [3.73, 8.35, 4.34], "Hf28": [1.99, 2.65, 5.27], "Hf29": [8.8, 1.16, 4.87], "Hf30": [8.14, 5.59, 0.51], "Hf31": [3.17, 10.43, 6.83], "Hf32": [6.45, 10.24, 3.34], "Hf33": [5.0, 1.33, 5.14], "Hf34": [8.44, 3.49, 8.12], "Hf35": [10.64, 3.07, 10.77], "O36": [4.13, 3.11, 4.81], "O37": [10.12, 0.3, 3.44], "O38": [2.72, 10.81, 8.86], "O39": [5.93, 8.7, 10.24], "O40": [3.45, 8.84, 10.97], "O41": [2.77, 8.72, 6.07], "O42": [6.44, 3.84, 8.11], "O43": [6.55, 6.6, 8.76], "O44": [6.88, 2.2, 5.1], "O45": [9.47, 10.98, 6.2], "O46": [2.85, 4.48, 1.15], "O47": [9.28, 4.02, 1.08], "O48": [10.67, 6.25, 3.95], "O49": [9.57, 6.83, 1.56], "O50": [7.49, 10.39, 8.51], "O51": [5.23, 0.78, 10.31], "O52": [7.72, 0.53, 11.42], "O53": [2.3, 9.81, 3.5], "O54": [0.19, 7.32, 6.65], "O55": [2.79, 6.46, 4.64], "O56": [10.61, 10.83, 8.56], "O57": [3.47, 7.97, 2.3], "O58": [5.57, 10.28, 1.34], "O59": [8.95, 9.64, -0.3], "O60": [5.37, 0.91, 7.2], "O61": [8.14, 7.46, 4.57], "O62": [7.1, 8.33, 7.02], "O63": [10.7, 9.17, 4.68], "O64": [1.09, 4.36, 10.06], "O65": [9.1, 3.02, 3.86], "O66": [0.47, 6.8, 9.77], "O67": [8.19, 9.33, 2.62], "O68": [4.89, 10.07, 5.2], "O69": [5.29, 7.09, 5.11], "O70": [1.27, 7.32, 1.15], "O71": [0.41, 4.92, 7.39], "O72": [1.51, 1.97, 10.61], "O73": [8.54, 5.43, 7.22], "O74": [4.37, 6.29, 0.14], "O75": [7.69, 0.67, 2.88], "O76": [10.01, 2.09, 9.04], "O77": [4.01, 3.38, 8.98], "O78": [9.32, 4.5, 9.63], "O79": [0.77, 4.07, 4.46], "O80": [5.13, 5.16, 3.13], "O81": [9.46, 8.28, 8.15], "O82": [4.26, 2.41, 1.27], "O83": [7.54, 1.86, 9.11], "O84": [6.68, 6.8, 1.4], "O85": [0.9, 9.48, -0.3], "O86": [7.26, 10.9, 5.1], "O87": [6.61, 5.03, 5.09], "O88": [9.15, 2.34, 6.62], "O89": [2.61, 4.49, 6.27], "O90": [5.66, 8.41, 3.12], "O91": [1.95, 1.58, 3.46], "O92": [3.05, 0.81, 5.67], "O93": [2.23, 11.33, 0.97], "O94": [5.2, 0.71, 3.31], "O95": [0.23, 1.56, 5.35], "O96": [3.02, 5.78, 8.99], "O97": [1.09, 10.68, 6.47], "O98": [4.92, 5.58, 7.08], "O99": [10.31, 0.84, 0.31], "O100": [0.56, 3.38, 1.78], "O101": [10.72, 9.29, 1.93], "O102": [6.3, 4.62, -0.23], "O103": [8.11, 5.24, 2.87], "O104": [4.79, 9.66, 7.92], "O105": [6.48, 3.09, 1.97], "O106": [8.74, 6.89, 10.13], "O107": [1.59, 2.31, 7.4], "Eu108": [9.12, 10.87, 1.59]}}, "gap_in_hse06_ev": 5.76, "gap_in_r2scan_ev": 4.62, "levels": [{"charges": "0/−1", "above_valence_edge_in_hse06_ev": 0.72, "below_conduction_edge_in_hse06_ev": 5.04, "above_valence_edge_in_r2scan_ev": 0.08, "notes_on_hse06": ["Here the spin changes on the atoms beside the Eu, and hardly on the Eu itself."]}, {"charges": "−1/−2", "above_valence_edge_in_hse06_ev": 4.45, "below_conduction_edge_in_hse06_ev": 1.31, "above_valence_edge_in_r2scan_ev": 3.28}], "vertical_levels": [{"from_charge": "0", "to_charge": "−1", "above_valence_edge_in_hse06_ev": 2.49, "below_conduction_edge_in_hse06_ev": 3.26}, {"from_charge": "−1", "to_charge": "−2", "above_valence_edge_in_hse06_ev": 5.42, "below_conduction_edge_in_hse06_ev": 0.34}, {"from_charge": "−2", "to_charge": "−1", "above_valence_edge_in_hse06_ev": 3.45, "below_conduction_edge_in_hse06_ev": 2.31}], "states_in_hse06": [{"charge": "0", "unpaired_electrons": 7, "carriers": "on or beside the defect", "lowest_of_the_charges_tried_at_fermi_levels": "below 0.72 eV", "formation_energy_in_r2scan_ev": 4.76, "bonds_of_the_added_Eu": "O at 2.25, O at 2.29, O at 2.31, O at 2.32, O at 2.34, O at 2.38, O at 2.39 Å", "atoms_with_most_spin": [{"atom": "Eu108", "spin": 6.02}, {"atom": "O37", "spin": 0.56, "from_the_added_atom_angstrom": 2.3, "bonds": "Hf at 2.07, Hf at 2.15, Eu at 2.32 Å"}, {"atom": "O95", "spin": 0.38, "from_the_added_atom_angstrom": 4.4, "bonds": "Hf at 2.10, Hf at 2.13, Hf at 2.13, Hf at 2.53 Å"}], "other_minima": [{"uncorrected_energy_over_this_in_hse06_ev": -0.3, "unpaired_electrons": 7, "carriers": "some trapped elsewhere in the film"}], "unpaired_electrons_tried_in_either_method": [7], "starts": {"HSE06": 4, "r²SCAN": 10}, "largest_force_ev_per_angstrom": 0.023, "relaxed_positions_of_atoms_that_moved_over_0.15_angstrom": {"Hf9": [1.1, 10.92, 4.42], "O37": [10.31, 0.42, 3.73], "O52": [7.71, 0.71, 11.37], "O60": [5.18, 0.85, 7.23], "O61": [8.15, 7.35, 4.67], "O67": [8.23, 9.32, 2.87], "O83": [7.51, 1.77, 8.91], "O86": [7.12, 11.0, 5.17], "O99": [10.34, 1.01, 0.15], "O101": [10.82, 9.2, 2.05], "Eu108": [9.26, 10.95, 1.6]}}, {"charge": "−1", "unpaired_electrons": 6, "carriers": "on or beside the defect", "lowest_of_the_charges_tried_at_fermi_levels": "above 0.72 eV and below 4.45 eV", "formation_energy_in_r2scan_ev": 4.84, "correction_included_in_hse06_ev": 0.08, "bonds_of_the_added_Eu": "O at 2.19, O at 2.25, O at 2.33, O at 2.33, O at 2.35, O at 2.38, O at 2.41 Å", "atoms_with_most_spin": [{"atom": "Eu108", "spin": 6.0}], "unpaired_electrons_tried_in_either_method": [6], "starts": {"HSE06": 1, "r²SCAN": 11}, "largest_force_ev_per_angstrom": 0.045, "relaxed_positions_of_atoms_that_moved_over_0.15_angstrom": {"O37": [10.15, 0.26, 3.63], "O52": [7.69, 0.69, 11.33], "O61": [8.1, 7.29, 4.72], "O67": [8.15, 9.21, 2.82], "O83": [7.53, 1.78, 8.92], "O99": [10.33, 1.0, 0.16], "O101": [10.79, 9.12, 2.05]}}, {"charge": "−2", "unpaired_electrons": 7, "carriers": "on or beside the defect", "lowest_of_the_charges_tried_at_fermi_levels": "above 4.45 eV", "formation_energy_in_r2scan_ev": 8.12, "correction_included_in_hse06_ev": 0.34, "bonds_of_the_added_Eu": "O at 2.25, O at 2.34, O at 2.39, O at 2.46, O at 2.46, O at 2.50, O at 2.51 Å", "atoms_with_most_spin": [{"atom": "Eu108", "spin": 6.83}], "unpaired_electrons_tried_in_either_method": [7], "starts": {"HSE06": 1, "r²SCAN": 10}, "largest_force_ev_per_angstrom": 0.048, "relaxed_positions_of_atoms_that_moved_over_0.15_angstrom": {"Hf20": [6.9, 6.39, 6.6], "O37": [10.13, 0.21, 3.72], "O52": [7.65, 0.8, 11.28], "O59": [8.95, 9.59, -0.51], "O60": [5.21, 0.89, 7.2], "O61": [8.09, 7.22, 4.81], "O67": [8.1, 9.09, 2.91], "O81": [9.35, 8.17, 8.01], "O83": [7.53, 1.73, 8.83], "O85": [0.8, 9.55, -0.19], "O99": [10.36, 1.06, 0.1], "O101": [10.83, 9.04, 2.09]}}]}